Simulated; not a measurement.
{"formula": "HfIr3", "space_group": "Pm-3m", "property": "surface energy and work function", "of": {"face": "(1 0 0)", "terminations": ["HfIr, with 2 Ir at 1.97 Å beneath it as cut", "2 Ir, with HfIr at 1.97 Å beneath it as cut"]}, "method": {"name": "r²SCAN on a slab", "program": "dft", "known_error": "In our r²SCAN tests, work functions were 0.2 eV too low on average and up to 0.7 (37 faces of 16 crystals), and five elements' mean surface energies within 21% of measurement; compounds' are untested."}, "notes": ["The surface stress is rough: in our test on one face of a metal, it went from 0.8 to 1.9 N/m with the mesh and the thickness.", "The cut breaks 25.7 Hf–Ir (2.79 Å) and 25.7 Ir–Ir (2.79 Å) bonds per nm², for the two new faces together.", "The slab's two sides differ, so its energy and stress are their means, and any pair of numbers is in the order of the terminations.", "The slab is bare and stoichiometric. A learned potential (PET-OMat) chose its cut and starting positions, from which r²SCAN relaxed it, with its middle held. A reconstruction may have been missed, and no other thickness was tried.", "The values leave out spin–orbit coupling."], "values": {"mean_surface_energy_J_per_m2": 3.19, "work_function_eV": [4.8, 5.05], "mean_tensile_surface_stress_averaged_over_directions_N_per_m": 2.9, "outer_atoms_move_out_from_slab_middle_A": [{"Hf": -0.07, "Ir": -0.06}, {"Ir": -0.09}]}, "structure": {"cell": {"a": 3.942}, "sites": [["Hf", "1a", 0, 0, 0], ["Ir", "3c", 0, 0.5, 0.5]], "relaxed_in": "r²SCAN", "starting_structure": "a measured one from the Crystallography Open Database", "slab": {"atoms": 16, "thickness_A": 15.8, "surface_cell": {"a": 3.94, "b": 3.94, "gamma": 90.0}}}, "ground_state": {"method": "r²SCAN", "program": "dft", "energy_above_hull_meV_per_atom": 0, "magnetic_order": "none"}, "notes_on_the_results": {"notes": ["Another cut of this face gives 3.09 J/m²."]}, "run_times": {"this_property": ["The learned potential PET-OMat, first guess at the structure, which DFT may not use (4 atoms): 10 s on 4 vCPUs (AMD EPYC).", "The learned potential PET-OMat, screening and relaxations of candidate slabs, 3 runs (at most 112 atoms): from 27 s (1 face) to 42 s (8 faces) on 16 vCPUs, summing to 1.8 min.", "r²SCAN relaxation in a fixed cell, 5 runs (cell with vacuum): from 18 s (16 atoms, 100 k-points, 4 steps) to 83 s (48 atoms, 35 k-points, 5 steps) on 16 vCPUs, summing to 3.6 min.", "r²SCAN single point, 7 runs: from 15 s (4 atoms, 3,332 k-points) to 89 s (28 atoms, 100 k-points, cell with vacuum) on 4 vCPUs, summing to 5.0 min.", "r²SCAN single point, 3 runs (cell with vacuum): from 51 s (24 atoms, 140 k-points) to 1.7 min (48 atoms, 70 k-points) on 16 vCPUs (AMD EPYC), summing to 3.6 min.", "Together these used 2.8 vCPU-hours.", "These runs were for 5 cuts of its faces together."]}}